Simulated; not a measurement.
{"formula": "SiP2O7", "space_group": "Pa-3", "property": "the optical frequencies, with the atoms that move in each", "method": {"name": "lattice dynamics at Γ, starting from the crystal as relaxed in r²SCAN", "program": "our DFT code", "run_in": "r²SCAN", "as_run": ["Our DFT code calculated the vibrations at Γ by perturbation theory in r²SCAN, for the relaxed crystal."], "in_general": "The harmonic frequencies at the zone centre of the primitive cell are calculated in the ground state's own method and magnetic order, for a metal or an insulator. They leave out the longitudinal shift, anharmonicity and the rest of the zone, so they can't show that a crystal is stable. Against 15 or more crystals' measurements, r²SCAN's and HSE06's highest frequency was typically 2 or 3% off, more if soft. Our DFT code gives the force constants, or VASP the forces on displaced atoms, from which our own scripts take them. The scripts impose the crystal's symmetry and the acoustic sum rule, and find the modes.", "caveats": ["This is the small average cell, with straight P–O–P links. The real cubic crystal has a cell 27 times as large, in which most are bent."]}, "notes": ["Our DFT code calculated the vibrations at Γ by perturbation theory in r²SCAN, for the relaxed crystal."], "values": {"lowest_optical_vibration_at_Γ_in_cm⁻¹": 96, "highest_vibration_at_Γ_without_the_longitudinal_shift_in_cm⁻¹": 1362}, "structure": {"cell": {"a": 7.66}, "sites": [["Si", "4a", 0, 0, 0], ["P", "8c", 0.3805, 0.3805, 0.3805], ["O", "4b", 0.5, 0.5, 0.5], ["O", "24d", 0.0612, 0.6943, 0.3971]], "relaxed_in": "r²SCAN", "starting_structure": "a calculated one from the Materials Project"}, "notes_on_the_results": {"notes": ["Optical vibrations at Γ in cm⁻¹, each with the element that has the largest share of its kinetic energy: 96 (×3, 99% O), 97 (×2, 84% O), 111 (75% O), 116 (×3, 84% O), 141 (×3, 92% O), 186 (69% O), 208 (×3, 72% O), 229 (×3, 94% O), 240 (×2, 85% O), 250 (91% O), 253 (×2, 65% O), 270 (×3, 80% O), 272 (×3, 89% O), 330 (×3, 59% O), 371 (×3, 83% O), 376 (×3, 50% O), 386 (×3, 89% O), 390 (97% O), 401 (×2, 92% O), 404 (×2, 62% O), 411 (×3, 89% O), 434 (×3, 86% O), 439 (×2, 90% O), 441 (×3, 81% O), 442 (×3, 57% O), 442 (50% O), 448 (×3, 66% O), 551 (×2, 59% O), 570 (×3, 69% O), 581 (×3, 51% O), 613 (53% Si), 634 (×3, 51% Si), 658 (×3, 42% Si), 671 (×2, 41% Si), 690 (×3, 40% O), 704 (79% P), 723 (×3, 72% P), 1050 (82% O), 1051 (×3, 80% O), 1144 (×2, 64% O), 1147 (×3, 63% O), 1194 (×3, 88% O), 1201 (×3, 83% O), 1203 (×3, 78% O), 1207 (96% O), 1207 (×2, 64% O), 1221 (×3, 66% O), 1259 (91% O), 1362 (×3, 70% O). In a polar crystal these are the transverse frequencies.", "Each element's frequency in cm⁻¹, if one of its atoms moved in every primitive cell, all in step, with the other atoms held, as a root mean square over sites and directions: Si 536, P 770 and O 683. The root mean square of all the frequencies at Γ, with the three acoustic ones as zero, is 688 cm⁻¹."]}, "run_times": {"this_calculation": ["Our DFT code, r²SCAN DFPT Γ-point phonons with their ground state (40 atoms, 3×3×3 k-mesh): 28 s on 16 vCPUs (AMD EPYC)."]}}